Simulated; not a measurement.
{"formula": "La2Pt4InGa3", "space_group": "P-4m2", "property": "relaxed structure and formation energy", "method": {"name": "r²SCAN", "program": "our DFT code", "known_error": "On alloys and other crystals with few anions or none in our tests, it missed measured formation enthalpies by 0.05 eV per atom and volumes by 1.5% on average. Its competing phases and elements may have used any of our builds. Put on one zero, their energies agreed within 0.13 meV per atom in nine of ten, but about one magnetic run in fifty ended in another state."}, "notes": ["A learned potential took the relaxation's first steps, and DFT finished it. No distortion of lower symmetry was looked for, except any that an order of spins or orbitals brings, so the crystal may be unstable against one.", "The values with spin–orbit coupling rest on a further run, with no atom moved. All the others leave it out. In our tests on six compounds, our DFT code and VASP differed by 0.01 eV per atom on average in the coupling's effect on the formation energy.", "The hull is built from a list of measured and predicted phases of these elements, in the same method. Most of those were relaxed by a learned potential and then loosely by DFT, which in a few left the potential's cell as it was.", "In our tests the cohesive energies of 22 transition metals missed by 0.4 eV per atom on average, and a compound carries its elements' errors in proportion.", "The states at the Fermi level are averaged over about 0.1 eV.", "A label such as Pt1 counts that element's sites, in the structure's order.", "The formation energy is relative to double hcp La, fcc Pt, tetragonal In and α-Ga.", "Our list of phases has no other structure of this formula, so none was compared."], "caution": "Some of these results are doubtful; see the notes after them.", "structure": {"cell": {"a": 4.371, "c": 10.622}, "sites": [["La", "2g", 0, 0.5, 0.2434], ["Pt", "1a", 0, 0, 0], ["Pt", "1b", 0.5, 0.5, 0], ["Pt", "2g", 0, 0.5, 0.6453], ["In", "1c", 0.5, 0.5, 0.5], ["Ga", "1d", 0, 0, 0.5], ["Ga", "2g", 0, 0.5, 0.8787]], "relaxed_in": "r²SCAN", "before_relaxation": {"source": "a calculated one from the Alexandria database", "space_group": "P-4m2", "cell": {"a": 4.234, "c": 11.443}, "sites": [["La", "2g", 0, 0.5, 0.244], ["Pt", "1a", 0, 0, 0], ["Pt", "1b", 0.5, 0.5, 0], ["Pt", "2g", 0, 0.5, 0.6535], ["In", "1c", 0.5, 0.5, 0.5], ["Ga", "1d", 0, 0, 0.5], ["Ga", "2g", 0, 0.5, 0.8739]]}}, "values": {"formation_energy_eV_per_atom": -1.026, "energy_above_hull_meV_per_atom": 13, "cohesive_energy_eV_per_atom": 5.18, "band_gap_eV": 0.0, "states_at_fermi_level_per_eV_per_atom": 0.7, "unenhanced_sommerfeld_coefficient_mJ_per_K2_per_mol_of_atoms": 1.65, "density_g_per_cm3": 11.31, "volume_Å3_per_atom": 20.29, "magnetic_order": "none", "formation_energy_with_spin_orbit_eV_per_atom": -1.008, "band_gap_with_spin_orbit_eV": 0.0, "states_at_fermi_level_with_spin_orbit_per_eV_per_atom": 0.65, "dimensions_of_bonding": 3, "is_polar": false, "nearest_neighbours_Å": {"Pt–Ga": 2.48, "Pt–In": 2.68, "La–Pt": 3.31}, "neighbours": {"La": "8 Pt (4 at 3.31 and 4 at 3.39 Å), 6 Ga (4 at 3.35 and 2 at 3.49 Å) and 2 In at 3.49 Å", "Pt1 and Pt2": "4 Ga at 2.54 Å, 4 Pt at 3.09 Å and 4 La at 3.39 Å [distorted cuboctahedron]", "Pt3": "3 Ga (1 at 2.48 and 2 at 2.68 Å), 2 In at 2.68 Å and 4 La at 3.31 Å", "In": "4 Pt at 2.68 Å, 4 Ga at 3.09 Å and 4 La at 3.49 Å [distorted cuboctahedron]", "Ga1": "4 Pt at 2.68 Å, 4 In at 3.09 Å and 4 La at 3.49 Å [distorted cuboctahedron]", "Ga2": "5 Pt (1 at 2.48 and 4 at 2.54 Å) and 4 La at 3.35 Å"}, "lowest_mixture_of_other_formulas": [{"formula": "LaPt2Ga2", "space_group": "P4/nmm", "share_of_atoms": 0.75, "formation_energy_eV_per_atom": -1.074, "structure_is_by_analogy": true}, {"formula": "LaPt2In2", "space_group": "P2_1/m", "share_of_atoms": 0.25, "formation_energy_eV_per_atom": -0.937, "structure_is_by_analogy": true}], "energy_above_that_mixture_meV_per_atom": 13}, "notes_on_the_results": {"notes": ["In a separate calculation of its elastic constants at 0 K, a strain lowered the structure's energy, so it came out mechanically unstable. These values are for it undistorted.", "No lower state came from starting with parallel or opposed spins. The first, coarse run had moments, which died in the relaxation."]}, "run_times": {"relaxation_and_ground_state": ["The learned potential PET-MAD, first guess at the structure, which DFT may not use (10 atoms): 11 s on 4 vCPUs (AMD EPYC).", "Our DFT code, r²SCAN single point, 9 runs (10 atoms): from 12 s (196 k-points, light settings) to 30 s (432 k-points) on 4 vCPUs (AMD EPYC), summing to 3.2 min.", "Our DFT code, r²SCAN single point, 3 runs (20 atoms, spin-polarised, light settings): from 23 s (98 k-points) to 35 s (128 k-points) on 16 vCPUs (AMD EPYC), summing to 88 s.", "Our DFT code, r²SCAN relaxation, 3 runs (10 atoms): from 26 s to 43 s (both of those: 196 k-points, spin-polarised, 7 steps) on 16 vCPUs (AMD EPYC), summing to 95 s.", "Our DFT code, r²SCAN single point with band energies (10 atoms, 256 k-points, bands at 121 k-points): 15 s on 16 vCPUs (AMD EPYC).", "Our DFT code, r²SCAN single point with density of states (10 atoms, 147 k-points, 1,176-point k-mesh for the density of states): 17 s on 16 vCPUs (AMD EPYC).", "Our DFT code, r²SCAN+SOC single point with density of states (10 atoms, 147 k-points, 1,176-point k-mesh for the density of states): 51 s on 16 vCPUs (AMD EPYC).", "Together these used 84 vCPU-minutes."]}}